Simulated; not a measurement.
{"material": "A free film of polar orthorhombic (Pca2₁) Hf0.5Zr0.5O2 with (111) faces, 2 layers of cations thick, at its crystal's own lattice, with 1 × (F⁻ added on the polarisation's positive face and O replaced by F on its negative one) in the cell", "series": ["A free film of polar orthorhombic (Pca2₁) Hf0.5Zr0.5O2 with (111) faces, at its crystal's own lattice, with 1 × (F⁻ added on the polarisation's positive face and O replaced by F on its negative one) in the cell. What changes is the thickness.", "A free film of polar orthorhombic (Pca2₁) Hf0.5Zr0.5O2 with (111) faces, 2 layers of cations thick, at its crystal's own lattice. What changes is what cancels the polarisation's bound charge.", "A free film of a compound in the phase polar orthorhombic (Pca2₁) with (111) faces, 2 layers of cations thick, at its crystal's own lattice, with 1 × (F⁻ added on the polarisation's positive face and O replaced by F on its negative one) in the cell. What changes is the compound."], "method": "Plane-wave PAW DFT in VASP 6.6.1, with static nuclei and a 600 eV cutoff, on a neutral periodic film of Zr4Hf4O15F2 with 14 Å of vacuum and a dipole correction. It was cut from the crystal's r²SCAN+rVV10 structure (indexed on a cell of 5.248, 5.039 and 5.061 Å at 90.0°, 90.2° and 90.0°), with a face of 7.142 × 7.275 Å at 60.9°. Hf and Zr fill alternate planes, which cross the film. Energies are on a 1×2 k-mesh that is shifted off Γ. Levels are on a 2×2 one with Γ, which can miss a band's edge, and so are HSE06's energies, as differences from r²SCAN+rVV10's. One-shot HSE06 is HSE06's energy and levels on r²SCAN+rVV10's orbitals, without self-consistency. There is no vibrational energy, substrate or electrode. The learned potential PET-MAD, with an electrostatic term of ours, relaxed 768 arrangements of a face on 1 cut of the crystal, with the inside held, and then 30 whole films. It also relaxed 1 start made from the forms that like films take at another thickness or strain, in a smaller cell or in a like compound, or from its own with Hf and Zr exchanged. With steps from PET-MAD, r²SCAN+rVV10 relaxed 1 structure. No larger cell was searched, and no other phase unless this film or a like one fell into it. Every atom was free, with no symmetry. The other functionals' values are single points on that structure and on its crystal's. By our own marks, a film keeps its phase if at most a twentieth of its middle layers' bonds break, as few are new, and as vectors they lie within 0.35 Å of the crystal's on average. A bond that moves by over 1.2 Å counts as broken.", "known_errors": ["We have no measured energy for this sort of ending.", "The crystals' ionisation energies in HSE06, one-shot or self-consistent, against 9 from photoemission on oxides and GaN: 7% off on average (our mark is 10%), and 3 are too large in size; the changes between them are 71% off (mark 50%), and 24 of 27 go the right way. This missed our marks.", "A search with twice the effort, from another seed, found a lower form, by over 0.02 J/m², in 3 of 34 films with an ending or moved ions that keep their phase. The largest gain was 0.09 J/m², or 8% of their mean surface energy.", "The records give the forms so found, but a film with no such start may have missed as much.", "In PBEsol, Quantum ESPRESSO's energies for each area differ from VASP's by 1.1% on average, in 82 of our bare films.", "On average over the 306 of our bare Hf0.5Zr0.5O2 films that had both, one-shot HSE06 differs from self-consistent HSE06 by 0.2% in the energy for each area, +0.05 eV (+0.6%) in the ionisation energy and +0.13 eV (+2.4%) in the gap."], "doubts": ["Some of these results are doubtful; see the notes after them."], "thickness_at_the_crystal's_density_nm": 0.59, "r²SCAN+rVV10_phase": "Of the 31 bonds that its middle has as cut, it has broken 0, and it has made 0 new. As vectors they lie 0.15 Å from the crystal's. The coordination there is 5.8. So it keeps its phase.", "energies": {"about": "The film's energy over that of its crystal and the gases, for the area of its two faces, so it's their mean. The cell takes up 2 HF and gives off 1 H2O, as free molecules at 0 K.", "surface_energy_J_per_m2": {"r²SCAN+rVV10": 1.023, "r²SCAN": 0.805, "PBEsol": 0.785, "LDA": 0.975, "one-shot HSE06": 0.729, "HSE06": 0.726, "spread_as_percent_of_the_main_value": 29}, "the_compound's_usual_phase": "monoclinic (P2₁/c)", "the_film's_energy_over_that_phase's_crystal_and_the_gases_meV_per_cation": {"r²SCAN+rVV10": 763.2, "r²SCAN": 625.1, "PBEsol": 611.2, "LDA": 733.9, "one-shot HSE06": 582.1, "HSE06": 580.6}, "its_own_crystal's_part_of_that_meV_per_cation": {"r²SCAN+rVV10": 38.7, "r²SCAN": 54.6, "PBEsol": 55.2, "LDA": 43.3, "one-shot HSE06": 66.1, "HSE06": 66.5}, "energy_of_the_change_from_the_bare_film_eV": {"for": "each pair of charges", "r²SCAN+rVV10": -2.872, "r²SCAN": -2.801, "PBEsol": -2.559, "LDA": -2.829, "one-shot HSE06": -2.606, "HSE06": -2.605, "methods_agree_on_the_sign": "yes"}}, "r²SCAN+rVV10_stress": {"about": "The film's stress beyond its crystal's, as the mean of its two faces. It's positive where a face would shrink, and x is along the cell's first axis.", "surface_stress_N_per_m": {"xx": 3.71, "yy": 3.01, "xy": -0.05}}, "r²SCAN+rVV10_polarisation": {"the_crystal's_bound_charge_by_formal_charges": "0.87 e on each face of the cell (31 μC/cm²), positive on the bottom", "opposite_charge_of_the_moved_ions_e": 1, "cations'_mean_shift_against_the_anions_along_x_y_and_the_normal_A": {"in_the_crystal": [0.204, -0.127, -0.16], "in_the_film's_middle": [0.187, -0.082, -0.169]}, "about_that_shift": "The film's is only rough, and can be about 0.1 Å off. It's taken from the anions that are bonded to its middle cations, so it weighs them unevenly and takes in the next layers too."}, "levels_eV": {"the_top's_vacuum_over_the_bottom's": {"r²SCAN+rVV10": -0.53, "r²SCAN": -0.54, "PBEsol": -0.49, "LDA": -0.47, "HSE06": -0.58}, "about_the_edges": "Against the vacuum beside each face. The film's own edges are its last filled and first empty levels, wherever in the film they lie. The crystal's edges are those of the bulk, placed by the mean potential at the middle layers' cations, so they leave out surface states and confinement.", "the_film's_own_edges": {"r²SCAN+rVV10": {"top": {"ionisation_energy": 7.03, "electron_affinity": 2.79}, "bottom": {"ionisation_energy": 7.57, "electron_affinity": 3.32}, "gap": 4.25}, "one-shot HSE06": {"top": {"ionisation_energy": 7.78, "electron_affinity": 2.32}, "bottom": {"ionisation_energy": 8.32, "electron_affinity": 2.86}, "gap": 5.46}, "HSE06": {"top": {"ionisation_energy": 7.73, "electron_affinity": 2.38}, "bottom": {"ionisation_energy": 8.31, "electron_affinity": 2.96}, "gap": 5.35}}, "the_crystal's_edges": {"r²SCAN+rVV10": {"top": {"ionisation_energy": 7.26, "electron_affinity": 2.71}, "bottom": {"ionisation_energy": 7.8, "electron_affinity": 3.25}, "gap": 4.55}, "one-shot HSE06": {"top": {"ionisation_energy": 8.01, "electron_affinity": 2.24}, "bottom": {"ionisation_energy": 8.55, "electron_affinity": 2.77}, "gap": 5.78}, "HSE06": {"top": {"ionisation_energy": 7.98, "electron_affinity": 2.29}, "bottom": {"ionisation_energy": 8.57, "electron_affinity": 2.88}, "gap": 5.69}}, "change_in_the_crystal's_ionisation_energy_from_the_bare_film_as_the_faces'_mean": {"r²SCAN+rVV10": 0.29, "one-shot HSE06": 0.29, "HSE06": 0.31, "methods_agree_on_the_sign": "yes"}}, "r²SCAN+rVV10_structure": {"about": "Coordinations are Hoppe's effective ones, with their weighted bond lengths. An anion's charge is Bader's, with its hydrogens'. A face's anions are those down to 1.2 Å under its outer layer of cations.", "space_group_within_0.05_A": "P1", "its_cut_leaves_two_like_faces": false, "the_crystal": {"coordination": 6.8, "bond_A": 2.139, "bader_charge_e": 2.67, "anions": ["4 O on 3 cations at 2.11 Å, -1.33 e", "4 O on 4 cations at 2.18 Å, -1.35 e"]}, "layers_of_cations_from_the_top": {"coordination": [5.8, 5.7], "bond_A": [2.111, 2.113], "bader_charge_e": [2.65, 2.66]}, "spacings_between_them_A": [2.945], "their_changes_from_the_crystal's_percent": [-0.1], "each_face's_anions_and_any_foreign_ones_inside": {"top": ["1 F on 2 cations at 2.17 Å, -0.78 e", "1 O on 2 cations at 1.99 Å, -1.26 e", "4 O on 3 cations at 2.15 Å, -1.33 e", "2 O on 4 cations at 2.19 Å, -1.33 e"], "bottom": ["1 F on 1 cation at 1.93 Å, -0.71 e", "1 O on 2 cations at 1.98 Å, -1.23 e", "4 O on 3 cations at 2.16 Å, -1.32 e", "2 O on 4 cations at 2.18 Å, -1.35 e"]}, "cell_A": [[7.142, 0.0, 0.0], [3.541, 6.355, 0.0], [0.0, 0.0, 19.8]], "fractional_positions": {"F": "0.2289 0.3183 0.6474; 0.5408 0.7196 0.3526", "O": "0.7182 0.0181 0.6345; 0.2913 0.9146 0.6233; 0.7828 0.3827 0.6181; 0.1234 0.6902 0.5978; 0.6552 0.7344 0.5576; 0.1137 0.2300 0.5391; 0.4893 0.3203 0.5387; 0.9078 0.0059 0.5030; 0.3796 0.7013 0.4843; 0.9720 0.5876 0.4767; 0.4560 0.0400 0.4732; 0.7773 0.3907 0.4346; 0.3136 0.3998 0.4023; 0.7809 0.9159 0.3957; 0.1302 0.0154 0.3907", "Hf": "0.9634 0.0481 0.5974; 0.9691 0.5219 0.5808; 0.6209 0.2156 0.4430; 0.6485 0.7292 0.4409", "Zr": "0.4599 0.0629 0.5845; 0.4527 0.5982 0.5815; 0.1315 0.2572 0.4369; 0.1041 0.7777 0.4284"}}, "notes_on_the_results": {"doubts": ["Its polar shift is only rough, and can be off by up to 40% of the crystal's. It's taken from its middle cations' bonded anions alone, as the film is too thin or too rearranged for their whole cages."]}, "run_times": ["a crystal's r²SCAN+rVV10 relaxation in VASP, with steps from PET-MAD, 5 runs (12 to 24 atoms): 246 to 776 s each on 16 vCPUs (AMD EPYC, Intel Xeon).", "a search of the faces with the learned potential PET-MAD, 5 runs (24 to 25 atoms): 130 to 229 s each on 16 vCPUs (AMD EPYC, Intel Xeon).", "a film's r²SCAN+rVV10 relaxation in VASP, with steps from PET-MAD (25 atoms): 365 s on 16 vCPUs (AMD EPYC).", "relaxations with the learned potential PET-MAD, 3 runs (24 to 25 atoms): 29 to 54 s each on 8 vCPUs (AMD EPYC, Intel Xeon).", "a film's single points in VASP, in r²SCAN+rVV10, r²SCAN, PBEsol and the LDA, with Bader's charges by critic2 (25 atoms): 362 s on 16 vCPUs (AMD EPYC).", "a film's one-shot HSE06 single point in VASP, after one in r²SCAN+rVV10, 2 runs (24 to 25 atoms): 212 to 297 s each on 16 vCPUs (Intel Xeon).", "a film's HSE06 single point in VASP, after one in r²SCAN+rVV10, 2 runs (24 to 25 atoms): 1,922 to 2,624 s each on 16 vCPUs (AMD EPYC).", "a crystal's single points in VASP, in r²SCAN+rVV10, r²SCAN, PBEsol and the LDA, with Bader's charges by critic2 (12 atoms): 248 s on 8 vCPUs (AMD EPYC).", "a crystal's one-shot HSE06 single point in VASP, after one in r²SCAN+rVV10, 3 runs (12 atoms): 174 to 248 s each on 8 vCPUs (AMD EPYC).", "a crystal's HSE06 single point in VASP, after one in r²SCAN+rVV10, 3 runs (12 atoms): 929 to 1,592 s each on 32 vCPUs (AMD EPYC).", "a crystal's single points in VASP, in r²SCAN+rVV10, r²SCAN, PBEsol and the LDA, with Bader's charges by critic2, 2 runs (12 atoms): 169 to 322 s each on 16 vCPUs (AMD EPYC).", "a film's r²SCAN+rVV10 relaxation in VASP, with steps from PET-MAD (24 atoms): 508 s on 8 vCPUs (AMD EPYC).", "a film's single points in VASP, in r²SCAN+rVV10, r²SCAN, PBEsol and the LDA, with Bader's charges by critic2 (24 atoms): 509 s on 8 vCPUs (AMD EPYC).", "a molecule's r²SCAN+rVV10 relaxation in VASP, and its single points in the other functionals, 2 runs (2 to 3 atoms): 457 to 496 s each on 16 vCPUs (AMD EPYC)."]}